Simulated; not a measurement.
{"formula": "LaTi2Al20", "space_group": "Fd-3m", "property": "orbital make-up of the electronic states", "method": {"name": "r²SCAN, with Löwdin's projections of the states", "program": "our DFT code", "known_error": "In our tests on 61 crystals, our DFT code and VASP agreed within 0.05 eV on a centre and 1 point on a share nine times in ten, but another choice of orbitals often changes a share by 10 to 60% of itself, and typically moves a centre by 0.1 eV, or by 0.3 for an early metal's d and 0.7 for a metal's p."}, "notes": ["Our DFT code projects the states on free atoms' orbitals, made orthogonal by Löwdin's method, and our own script averages over energy, so counts and shares are approximate.", "A shell's centre is the mean energy of the middle 80% of its filled states, over all its element's atoms, and its marks are the means around their 10% and 90% points. Its count includes its share of the bonds, so a formally empty shell has one too.", "Energies are from the Fermi level, and states are counted down to −12 eV, or −17 for La 5d, Ti 3d and Al 3p. A shell may have gaps between its marks, so its centre is a mean and needn't be a level. Weight in a distant band can pull a mark far out, and the centre too.", "Densities of states are of both spins, and are converged to about 5%, except beside narrow peaks and in dips. Those at the Fermi level are averaged over about 0.1 eV, so beside a steep edge they take in its tail.", "The rest of the states lies in shells that aren't named, such as most elements' outer s, or in no orbital, as between the atoms. Most metals' empty p shells aren't projected on, so their neighbours' counts and shares take in part of that weight.", "The d shell of La is wide enough to take in part of the neighbours' states, so its weight in the filled states and at the Fermi level can be too high.", "The f shell of La is empty in the free atom, so its count is mixed in from other states, and its weight in the filled states and at the Fermi level depends much on the projection."], "values": {"filled_shells": {"La 5d": {"electrons_per_atom": 2.7, "centre_eV": -3.11, "lower_mark_eV": -6.2, "upper_mark_eV": -1.1}, "La 4f": {"electrons_per_atom": 0.3, "centre_eV": -0.93, "lower_mark_eV": -3.4, "upper_mark_eV": -0.1}, "Ti 3d": {"electrons_per_atom": 3.4, "centre_eV": -2.03, "lower_mark_eV": -4.7, "upper_mark_eV": -0.6}, "Al 3p": {"electrons_per_atom": 2.1, "centre_eV": -4.04, "lower_mark_eV": -8.4, "upper_mark_eV": -1.0}}, "states_at_the_fermi_level_per_eV_per_atom": 0.31, "mean_states_per_eV_per_atom_in_ranges_from_the_fermi_level": {"−1.5 to 0 eV": 0.32, "−0.3 to 0 eV": 0.31, "0 to 0.3 eV": 0.36, "0 to 1.5 eV": 0.43}, "shares_at_the_fermi_level_percent": {"Al 3p": 52, "Ti 3d": 15, "La 5d": 4, "La 4f": 3, "the rest": 26}, "states_at_the_fermi_level_per_eV_per_atom_of_its_element": {"La 5d": 0.32, "La 4f": 0.22, "Ti 3d": 0.54, "Al 3p": 0.19}}, "structure": {"origin_choice": 2, "cell": {"a": 14.653}, "sites": [["La", "8a", 0.125, 0.125, 0.125], ["Ti", "16d", 0.5, 0.5, 0.5], ["Al", "16c", 0, 0, 0], ["Al", "48f", 0.4873, 0.125, 0.125], ["Al", "96g", 0.0589, 0.0589, 0.3262]], "relaxed_in": "r²SCAN", "starting_structure": "a measured one from the Crystallography Open Database"}, "ground_state": {"method": "r²SCAN", "program": "our DFT code", "energy_above_hull_meV_per_atom": 0, "magnetic_order": "none"}, "notes_on_the_results": {"notes": ["Within 1.5 eV of the Fermi level the density of states, per eV and atom and averaged over about 0.1 eV, is highest (0.55) at +1.25 eV. Within 1.5 eV of the Fermi level it is lowest (0.23) at −1.05 eV."]}, "run_times": {"this_property": ["Our DFT code, r²SCAN single point with density of states (46 atoms, 5×5×5 k-mesh, 8×8×8 k-mesh for the density of states): 48 s on 16 vCPUs (AMD EPYC)."]}}